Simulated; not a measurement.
{"formula": "KVO2(SO4)·H2O", "space_group": "P2_12_12_1", "property": "effective masses", "method": {"name": "r²SCAN without spin–orbit coupling or phonons, as the bare bands' conductivity masses, averaged over each edge's carriers at 300 K", "program": "The DFT code and BoltzTraP2 26.3.1"}, "notes": ["A carrier's mass is the harmonic mean over directions.", "The distance to the next band is the least at one k-point, among the states within 0.1 eV of the edge.", "Values are capped at 50 mₑ. A heavier mass is only rough, and the interpolation's noise can make it far too light.", "The remaining notes are on the crystal's structure and ground state.", "The gap in r²SCAN is typically 20 to 30% too narrow, by our tests."], "caution": "Some of these results are doubtful; see the notes after them.", "values": {"electron_mass_mₑ": 3.6, "electron_masses_by_direction_mₑ": {"along a": 1.2, "along c": "over 50", "along b": "over 50"}, "electron_density_of_states_mass_mₑ": 9.1, "effective_density_of_conduction_states_at_300_K_per_cm3": 6.9e+20, "conduction_bottom_at": "Γ", "distance_to_the_next_conduction_band_eV": 0.0, "hole_mass_mₑ": 7.8, "hole_masses_by_direction_mₑ": {"along a": 2.7, "along c": "over 50", "along b": "over 50"}, "hole_density_of_states_mass_mₑ": 9.8, "effective_density_of_valence_states_at_300_K_per_cm3": 7.7e+20, "valence_top_at": "Γ", "distance_to_the_next_valence_band_eV": 0.0}, "structure": {"cell": {"a": 4.628, "b": 10.798, "c": 11.481}, "sites": [["K", "4a", 0.2057, 0.0932, 0.0904], ["V", "4a", 0.1695, 0.298, 0.403], ["H", "4a", 0.1397, 0.054, 0.3455], ["H", "4a", 0.1939, 0.5741, 0.1543], ["S", "4a", 0.1401, 0.1656, 0.7996], ["O", "4a", 0.0115, 0.6145, 0.1712], ["O", "4a", 0.0366, 0.0466, 0.8454], ["O", "4a", 0.104, 0.7363, 0.7569], ["O", "4a", 0.1191, 0.801, 0.9859], ["O", "4a", 0.1393, 0.8638, 0.2086], ["O", "4a", 0.1937, 0.5686, 0.9242], ["O", "4a", 0.2559, 0.2442, 0.8912]], "relaxed_in": "r²SCAN", "starting_structure": "a calculated one from the Materials Project"}, "ground_state": {"method": "r²SCAN", "program": "dft", "energy_above_hull_meV_per_atom": 1, "magnetic_order": "none"}, "notes_on_the_results": {"notes": ["Electrons, whose edge lies at Γ: 1.21 mₑ along a, 610 along c and 860 along b, with a harmonic mean of 3.62. Their density-of-states mass, with all bands and valleys, is 9.12 mₑ. At the edge's own wavevector, the next band lies 0.01 eV higher. Among the states within 0.1 eV of the edge, that vertical distance falls to zero.", "Holes, whose edge lies at Γ: 2.71 mₑ along a, 120 along c and 140 along b, with a harmonic mean of 7.79. Their density-of-states mass, with all bands and valleys, is 9.78 mₑ. At the edge's own wavevector, the next band lies 0.03 eV lower. Among the states within 0.1 eV of the edge, that vertical distance falls to zero."], "on_the_method": {"known_error": "We have no test on bands as narrow as its electrons' and holes', whose masses depend strongly on the functional, and whose real carriers often hop as small polarons."}}, "run_times": {"this_property": ["r²SCAN single point with band energies, 5 runs (48 atoms, 20 k-points): from 20 s (bands at 28 k-points) to 4.2 min (bands at 320 k-points) on 16 vCPUs (AMD EPYC), summing to 10 min.", "r²SCAN single point with band energies (48 atoms, 20 k-points, bands at 1 k-point): 36 s on 4 vCPUs (AMD EPYC).", "BoltzTraP2, band interpolation and Boltzmann transport (48 atoms, 12 bands, 257 irreducible k-points): 4 s on 4 vCPUs (Intel Xeon).", "Together these used 2.8 vCPU-hours."]}}